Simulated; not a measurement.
{"formula": "Bi2MgO6", "space_group": "P4_2/mnm", "property": "lattice thermal conductivity", "of": {"temperature_K": 300}, "method": {"name": "the phonons' Boltzmann equation with three-phonon, four-phonon and isotope scattering, and wave-like tunnelling between branches, on forces from r²SCAN", "program": "The DFT code, phono3py 4.13 and FourPhonon 1.3, with our own scripts for the force constants", "known_error": "In our test of r²SCAN near 300 K on 44 crystals that are bonded in three dimensions, it lay typically 13% above single crystals' measured values and 50% above polycrystals', and one in ten was off by a factor of 2."}, "notes": ["The crystal is taken as perfectly ordered, and any mixing of its elements on one kind of site, as in a solid solution, would usually lower the conductivity, and greatly if their masses differ widely.", "The conductivity is a mean over directions, for the perfect lattice as it is at 0 K, whether or not that survives to this temperature.", "The force constants were fitted to the forces in 66 randomly displaced supercells, without the long-range forces of Born charges, for which the crystal's gap in r²SCAN is too narrow.", "The strongest bonds set the cubic forces' share, which says little of a loosely held atom.", "The carriers' medians are weighted by the heat that each mode carries, and that of the free path needn't be the product of the other two. These medians follow whichever modes still carry the heat, so more scattering can raise them.", "Branches are counted from the lowest at each wavevector.", "The phonons' mesh has 405 wavevectors, and a listed mode's share of the heat is that of all its equivalent wavevectors together. The modes nearest Γ also stand for the longer waves that the mesh misses, so their shares, and those of the lowest frequencies, depend on the mesh.", "Tunnelling between branches is in the conductivity, and is left out of the shares of the heat and of the medians. Tunnelling isn't calculated again for any figure in grains, with one isotope or without four-phonon scattering.", "The grains' walls are taken to scatter every phonon.", "Wavevectors q are in the reciprocal axes of the conventional cell.", "The vibrations are calculated without spin–orbit coupling, which can shift them with such heavy atoms.", "The remaining notes are on the crystal's structure and ground state.", "The ground state's two gaps alone don't show whether spin–orbit coupling has inverted the bands."], "caution": "The crystal's structure or ground state is in some doubt; see the notes after the results.", "values": {"conductivity_W_per_m_K": 13, "conductivity_by_axis_W_per_m_K": {"a": 13, "b": 13, "c": 14}, "isotopically_pure_conductivity_W_per_m_K": 13, "conductivity_in_100_nm_grains_W_per_m_K": 7.2, "lattice_thermal_diffusivity_mm2_per_s": 5.3, "isochoric_heat_capacity_MJ_per_m3_K": 2.54, "heat_carriers": {"median_free_path_nm": 75, "median_speed_km_per_s": 2.8, "median_lifetime_ps": 24, "percent_of_heat_capacity_that_carries_half_the_heat": 1.1}, "frequency_below_which_heat_is_carried_cm-1": {"50%": 59, "90%": 147}, "percent_of_heat_by_frequency_cm-1": {"0 to 25": 9, "25 to 50": 31, "50 to 75": 27, "75 to 100": 16, "100 to 125": 5, "125 to 150": 3, "150 to 175": 2, "175 to 200": 2, "200 to 225": 1, "over 225": 4}, "percent_of_heat_by_branch": {"1": 29, "2": 18, "3": 22, "4": 7, "5": 7, "6": 2, "7 to 54": 15}, "modes_that_carry_the_most_heat": [{"branch": 3, "at": "q = (0, 0, 1/5)", "equivalent_wavevectors": 2, "frequency_cm-1": 42, "speed_km_per_s": 6.0, "lifetime_ps": 130, "percent_of_heat": 5.0}, {"branch": 3, "at": "q = (1/9, 0, 1/5)", "equivalent_wavevectors": 8, "frequency_cm-1": 55, "speed_km_per_s": 5.3, "lifetime_ps": 40, "percent_of_heat": 4.8}, {"branch": 1, "at": "q = (1/9, 0, 0)", "equivalent_wavevectors": 4, "frequency_cm-1": 23, "speed_km_per_s": 2.9, "lifetime_ps": 170, "percent_of_heat": 3.7}, {"branch": 3, "at": "q = (1/9, 0, 0)", "equivalent_wavevectors": 4, "frequency_cm-1": 36, "speed_km_per_s": 4.6, "lifetime_ps": 57, "percent_of_heat": 3.2}, {"branch": 1, "at": "q = (1/9, 0, 1/5)", "equivalent_wavevectors": 8, "frequency_cm-1": 29, "speed_km_per_s": 2.8, "lifetime_ps": 80, "percent_of_heat": 2.6}, {"branch": 1, "at": "q = (2/9, 1/9, 1/5)", "equivalent_wavevectors": 16, "frequency_cm-1": 45, "speed_km_per_s": 3.1, "lifetime_ps": 40, "percent_of_heat": 2.4}, {"branch": 2, "at": "q = (1/9, 0, 1/5)", "equivalent_wavevectors": 8, "frequency_cm-1": 38, "speed_km_per_s": 3.8, "lifetime_ps": 35, "percent_of_heat": 2.1}, {"branch": 1, "at": "q = (2/9, 1/9, 0)", "equivalent_wavevectors": 8, "frequency_cm-1": 45, "speed_km_per_s": 4.4, "lifetime_ps": 34, "percent_of_heat": 2.1}], "heat_capacity_weighted_anharmonic_linewidth_percent_of_frequency": 1.2, "cubic_forces_at_classical_thermal_displacements_percent_of_harmonic": 16, "four_phonon_percent_of_heat_carrying_phonons_scattering": 5, "tunnelling_percent_of_conductivity": 2}, "structure": {"cell": {"a": 4.843, "c": 9.762}, "sites": [["Bi", "4e", 0, 0, 0.333], ["Mg", "2a", 0, 0, 0], ["O", "4f", 0.3035, 0.3035, 0], ["O", "8j", 0.3075, 0.3075, 0.3344]], "relaxed_in": "r²SCAN", "starting_structure": "a calculated one from the Materials Project"}, "ground_state": {"method": "r²SCAN", "program": "dft", "energy_above_hull_meV_per_atom": 14, "magnetic_order": "none"}, "notes_on_the_results": {"notes": ["The conductivity would be 5% higher without four-phonon scattering, and unchanged in the relaxation-time approximation.", "Our own correction for the longest sound waves, which phono3py's mesh samples poorly, gives 14% of the conductivity.", "A separate calculation of its harmonic spectrum, by frozen waves, found no imaginary mode at its own wavevectors.", "The remaining notes are on the crystal's structure and ground state.", "In r²SCAN, a gap as narrow as this crystal's is often half the real one, or less."]}, "run_times": {"this_property": ["Drawing of randomly displaced supercells: 2 s on 4 vCPUs (Intel Xeon).", "r²SCAN single point, 70 runs: from 11 s (54 atoms, 12 k-points) to 3.3 min (90 atoms, 3×3×3 k-mesh) on 16 vCPUs, summing to 38 min.", "phono3py and FourPhonon, phonon Boltzmann transport with three-phonon scattering and randomly sampled four-phonon processes, after a fit of force constants to given forces (18 atoms, 405 three-phonon q-points): 2.1 min on 16 vCPUs (Intel Xeon).", "Together these used 11 vCPU-hours."]}}